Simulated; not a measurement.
{"formula": "PdTiSe2", "space_group": "C2/m", "property": "spin–orbit splittings at the band edges", "method": {"name": "r²SCAN with spin–orbit coupling", "program": "dft", "known_error": "In our tests on 11 semiconductors with no atom heavier than tellurium, r²SCAN's split-off energies were typically 5% under the measured ones (in Carrier and Wei, arXiv:cond-mat/0403409), while its gaps are usually too narrow, and its spin splittings have had only one test against measurement (Sakano et al., arXiv:1205.3005)."}, "notes": ["The bands, and so the gap, were made self-consistent with spin–orbit coupling, with no atom moved.", "The crystal has an inversion, which with time reversal keeps every level twofold, so no band's spins are split.", "Coordinates of k are in the reciprocal axes of the conventional cell."], "caution": "The crystal's structure or ground state is in some doubt; see the notes after the results.", "structure": {"cell": {"a": 15.15, "b": 3.512, "c": 6.545, "beta": 94.9}, "sites": [["Pd", "4i", 0.1923, 0, 0.0921], ["Ti", "4i", 0.3449, 0, 0.589], ["Se", "4i", 0.0538, 0, 0.259], ["Se", "4i", 0.1903, 0, 0.7033]], "relaxed_in": "r²SCAN+rVV10", "starting_structure": "a calculated one from the Alexandria database"}, "values": {"r²SCAN_gap_without_the_coupling_eV": 0.6, "r²SCAN_gap_with_the_coupling_eV": 0.6, "valence_top_at": "near k = (0.76, 0.4, 0.33)", "conduction_bottom_at": "near k = (0.06, 0, −0.4)", "valence_spin_splitting_meV": 0, "valence_spin_splitting_coefficient_α_eV_Å": 0, "conduction_spin_splitting_meV": 0, "conduction_spin_splitting_coefficient_α_eV_Å": 0}, "ground_state": {"method": "r²SCAN+rVV10", "program": "dft", "energy_above_hull_meV_per_atom": 149, "magnetic_order": "none"}, "notes_on_the_results": {"notes": ["Without the coupling, neither edge is a threefold level that lies clear of the other bands, so no split-off energy is given.", "The remaining notes are on the crystal's structure and ground state.", "At its size, the gap in r²SCAN+rVV10 is typically 20 to 40% too narrow, by our tests, and can be under half the real one."]}, "run_times": {"this_property": ["r²SCAN single point, 2 runs (8 atoms): 7 s (60 k-points) and 16 s (240 k-points) on 4 vCPUs (AMD EPYC).", "r²SCAN single point with band energies (8 atoms, 144 k-points, bands at 227 k-points): 10 s on 16 vCPUs (AMD EPYC).", "r²SCAN single point with band energies, 2 runs (8 atoms, 144 k-points): 12 s (bands at 41 k-points) and 13 s (bands at 15 k-points) on 4 vCPUs (AMD EPYC).", "r²SCAN+SOC single point with band energies (8 atoms, 96 k-points, with a search for the band edges over many further k-points): 16 s on 16 vCPUs (AMD EPYC).", "Together these used 10 vCPU-minutes."]}}